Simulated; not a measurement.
{"formula": "NiTeSe2", "space_group": "R-3m", "property": "magnetic moments under pressure", "method": {"name": "r²SCAN, from cells of slightly less and more volume with the shape and atoms relaxed, at 0 K", "program": "dft", "known_error": "In our tests of r²SCAN on three strongly magnetic metals, the net moment's fall with pressure was within 12% of the measured one in two of them, but three times too small in YFe₂, and in 29 crystals whose d ln m/d ln V was 1 or more, another meta-GGA found no magnetic order in half, and typically differed by a factor of two in the rest."}, "notes": ["The values leave out spin–orbit coupling.", "The remaining notes are on the crystal's structure and ground state.", "Without a U, r²SCAN can turn an insulating sulfide or selenide with moments into a metal, as r²SCAN did GaV₄S₈ in our tests, though most such metals had no gap in HSE06 either.", "r²SCAN can give a metal moments that are too large, or that the real one lacks, and can choose the wrong order."], "caution": "The crystal's structure or ground state is in some doubt; see the notes after the results.", "values": {"log_moment_slope_with_log_volume": 1.55, "hydrostatic_bulk_modulus_GPa": 67.2}, "structure": {"cell": {"a": 3.598, "c": 24.223}, "sites": [["Ni", "3a", 0, 0, 0], ["Te", "3b", 0, 0, 0.5], ["Se", "6c", 0, 0, 0.3854]], "relaxed_in": "r²SCAN", "starting_structure": "a calculated one from the Alexandria database"}, "ground_state": {"method": "r²SCAN", "program": "dft", "energy_above_hull_meV_per_atom": 87, "magnetic_order": "antiferromagnetic"}, "notes_on_the_results": {"notes": ["With 2% less and more volume (steps of 0.02 in ln V), and the shape and atoms relaxed, in the same magnetic order, the pressure changes by +1.41 and −1.28 GPa, which is a bulk modulus of 67.2 GPa. Each 1% of volume changes a by 0.43% and c by 0.15%.", "The integral of the spin density's size, which is 0.24 μB per atom, changes by −2.98% when squeezed and by +3.22% when stretched, so d ln m/d ln V is 1.55.", "The remaining notes are on the crystal's structure and ground state.", "The Ni ions lie on a symmetry axis and, by a rough count from the net moment, may have their d level partly filled. Uniform strains that split it led to no clearly lower state, but no run started from a Jahn–Teller distortion that alternates from ion to ion. So r²SCAN could have missed a gap that needs such a distortion, or an order of the orbitals or charges."]}, "run_times": {"this_property": ["r²SCAN relaxation in a fixed cell, 5 runs (8 atoms, 484 k-points, spin-polarised): from 14 s (1 step) to 31 s (2 steps) on 16 vCPUs (Intel Xeon), summing to 2.0 min."]}}